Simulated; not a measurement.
{"formula": "Zn2GaAl5", "space_group": "Cmcm", "property": "relaxed structure and formation energy", "method": {"name": "r²SCAN", "program": "dft", "known_error": "On alloys and other crystals with few anions or none in our tests, it missed measured formation enthalpies by 0.05 eV per atom and volumes by 1.5% on average. Its competing phases and elements may have used any of our builds. Put on one zero, their energies agreed within 0.13 meV per atom in nine of ten, but about one magnetic run in fifty ended in another state."}, "notes": ["The hull is built from a list of measured and predicted phases of these elements, in the same method. Most of those were relaxed by a learned potential and then loosely by DFT, which in a few left the potential's cell as it was.", "The states at the Fermi level are averaged over about 0.1 eV.", "A label such as Al1 counts that element's sites, in the structure's order.", "The formation energy is relative to hcp Zn, α-Ga and fcc Al.", "Our list of phases has no other structure of this formula, so none was compared."], "structure": {"cell": {"a": 3.909, "b": 11.796, "c": 11.801}, "sites": [["Zn", "8f", 0, 0.2452, 0.0822], ["Ga", "4c", 0, 0.7408, 0.25], ["Al", "4c", 0, 0.4069, 0.25], ["Al", "8f", 0, 0.0867, 0.5794], ["Al", "8f", 0, 0.4208, 0.5931]], "relaxed_in": "r²SCAN", "before_relaxation": {"source": "a calculated one from the Alexandria database", "space_group": "P2_1/m", "cell": {"a": 3.951, "b": 12.245, "c": 6.088, "beta": 106.22}, "sites": [["Zn", "4f", 0.2492, 0.0812, 0.4932], ["Ga", "2e", 0.7595, 0.25, 0.481], ["Al", "2e", 0.4161, 0.25, 0.8244], ["Al", "4f", 0.0802, 0.5813, 0.1705], ["Al", "4f", 0.4221, 0.5895, 0.8377]]}}, "values": {"formation_energy_eV_per_atom": 0.087, "energy_above_hull_meV_per_atom": 87, "cohesive_energy_eV_per_atom": 2.88, "band_gap_eV": 0.0, "states_at_fermi_level_per_eV_per_atom": 0.33, "unenhanced_sommerfeld_coefficient_mJ_per_K2_per_mol_of_atoms": 0.77, "density_g_per_cm3": 4.09, "volume_Å3_per_atom": 17.01, "magnetic_order": "none", "dimensions_of_bonding": 3, "is_polar": false, "nearest_neighbours_Å": {"Ga–Al": 2.66, "Zn–Al": 2.67}, "neighbours": {"Zn": "7 Al at 2.67 to 2.93 Å, 2 Zn at 2.76 Å and 2 Ga at 2.78 Å", "Ga": "6 Al (2 at 2.66, 2 at 2.77 and 2 at 2.86 Å) and 4 Zn at 2.78 Å", "Al1": "2 Zn at 2.75 Å, 6 Al (2 at 2.75 and 4 at 2.81 Å) and 2 Ga at 2.77 Å", "Al2": "3 Zn (1 at 2.67 and 2 at 2.78 Å), 7 Al (3 at 2.77, 2 at 2.81 and 2 at 2.82 Å) and 1 Ga at 2.86 Å", "Al3": "1 Ga at 2.66 Å, 6 Al at 2.75 to 2.88 Å and 3 Zn (2 at 2.77 and 1 at 2.93 Å)"}, "shortest_distances_of_other_pairs_Å": {"Ga–Ga": 3.91}, "lowest_mixture_of_other_formulas": [{"formula": "Al", "share_of_atoms": 0.625}, {"formula": "Zn", "share_of_atoms": 0.25}, {"formula": "Ga", "share_of_atoms": 0.125}], "energy_above_that_mixture_meV_per_atom": 87}, "notes_on_the_results": {"notes": ["DFT reaches this structure both by itself and after a learned potential has taken the relaxation's first steps. No distortion of lower symmetry was looked for, except any that an order of spins or orbitals brings, so the crystal may be unstable against one.", "The crystal's relaxation began in space group P2_1/m with 16 atoms in the primitive cell, and ended within 0.03 Å of the higher symmetry of space group Cmcm.", "No moments survive from a start with parallel spins."]}, "run_times": {"relaxation_and_ground_state": ["The learned potential PET-MAD, first guess at the structure, which DFT may not use (16 atoms): 14 s on 4 vCPUs (AMD EPYC).", "r²SCAN single point, 3 runs (16 atoms): from 15 s (30 k-points, spin-polarised) to 24 s (108 k-points, light settings) on 4 vCPUs (Intel Xeon), summing to 55 s.", "r²SCAN single point (16 atoms, 108 k-points, spin-polarised, light settings): 18 s on 16 vCPUs (Intel Xeon).", "r²SCAN relaxation, 4 runs (16 atoms): from 8 s (60 k-points, 7 steps) to 18 s (324 k-points, 5 steps) on 16 vCPUs (AMD EPYC), summing to 52 s.", "r²SCAN single point with band energies (16 atoms, 176 k-points, bands at 246 k-points): 21 s on 16 vCPUs (Intel Xeon).", "Together these used 29 vCPU-minutes."]}}